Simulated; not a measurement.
{"formula": "C28H26N4O4", "space_group": "P-1", "property": "relaxed structure and formation energy", "method": {"name": "r²SCAN+rVV10", "program": "dft", "known_error": "On molecular and organic crystals with hydrogen in our tests, none with a Hubbard U, it put 14 formation energies 0.1 eV per atom below their measured enthalpies, and made volumes 5% too small, on average. Its competing phases and elements may have used any of our builds. Put on one zero, their energies agreed within 0.13 meV per atom in nine of ten, but about one magnetic run in fifty ended in another state."}, "notes": ["The hull is built from a list of measured and predicted phases of these elements, in the same method. Most of those were relaxed by a learned potential and then loosely by DFT, which in a few left the potential's cell as it was.", "The formation energy leaves out zero-point energy, which matters with so much hydrogen.", "The cohesive energy is relative to free atoms, and not to free molecules.", "An organic compound can lie far above the hull and still keep, since its bonds change only over high barriers.", "The groups are judged by their atoms' distances, and leave out bonds to metals.", "A label such as C1 counts that element's sites, in the structure's order.", "The formation energy is relative to graphite, H₂ molecules, O₂ molecules and N₂ molecules.", "Our list of phases has no other structure of this formula, so none was compared.", "In a crystal of molecules, the gap in r²SCAN+rVV10 was typically 35 to 45% narrower than by G₀W₀ in our tests."], "structure": {"cell": {"a": 5.319, "b": 9.305, "c": 12.34, "alpha": 81.74, "beta": 89.05, "gamma": 77.54}, "sites": [["C", "2i", 0.0256, 0.1143, 0.2741], ["C", "2i", 0.0617, 0.6625, 0.8395], ["C", "2i", 0.0825, 0.664, 0.2258], ["C", "2i", 0.0942, 0.5971, 0.3345], ["C", "2i", 0.2088, 0.8522, 0.6728], ["C", "2i", 0.2313, 0.8319, 0.0717], ["C", "2i", 0.2506, 0.7554, 0.1877], ["C", "2i", 0.2736, 0.6214, 0.4065], ["C", "2i", 0.2722, 0.9633, 0.5885], ["C", "2i", 0.2969, 0.6177, 0.7899], ["C", "2i", 0.372, 0.7135, 0.7056], ["C", "2i", 0.4344, 0.7764, 0.26], ["C", "2i", 0.4455, 0.7103, 0.3687], ["C", "2i", 0.4709, 0.7898, 0.0053], ["H", "2i", 0.0384, 0.4736, 0.6376], ["H", "2i", -0.0034, 0.5925, 0.9074], ["H", "2i", 0.0607, 0.3527, 0.8299], ["H", "2i", 0.0718, 0.8061, 0.0286], ["H", "2i", 0.1586, 0.0087, 0.2982], ["H", "2i", 0.131, 0.0683, 0.5683], ["H", "2i", 0.1889, 0.9528, 0.0684], ["H", "2i", 0.2816, 0.5708, 0.4916], ["H", "2i", 0.3645, 0.1563, 0.129], ["H", "2i", 0.4168, 0.5097, 0.819], ["H", "2i", 0.4141, 0.2705, 0.5755], ["H", "2i", 0.4317, 0.1539, 0.7692], ["H", "2i", 0.4449, 0.3162, 0.3343], ["O", "2i", 0.3551, 0.3179, 0.9673], ["O", "2i", 0.4697, 0.8813, 0.9127], ["N", "2i", 0.0974, 0.2061, 0.1923], ["N", "2i", 0.4888, 0.9406, 0.5389]], "relaxed_in": "r²SCAN+rVV10", "before_relaxation": {"source": "a measured one from the Crystallography Open Database", "space_group": "P-1", "cell": {"a": 5.511, "b": 9.536, "c": 12.434, "alpha": 80.3, "beta": 88.45, "gamma": 76.46}, "sites": [["C", "2i", 0.0167, 0.1143, 0.2761], ["C", "2i", 0.0632, 0.662, 0.835], ["C", "2i", 0.0934, 0.6698, 0.2238], ["C", "2i", 0.0988, 0.6045, 0.3327], ["C", "2i", 0.2118, 0.8523, 0.6717], ["C", "2i", 0.2466, 0.8317, 0.0682], ["C", "2i", 0.2583, 0.7563, 0.1856], ["C", "2i", 0.269, 0.626, 0.4051], ["C", "2i", 0.2776, 0.9634, 0.5876], ["C", "2i", 0.2924, 0.6178, 0.7863], ["C", "2i", 0.3679, 0.7137, 0.7035], ["C", "2i", 0.4322, 0.7758, 0.2587], ["C", "2i", 0.4367, 0.7109, 0.3676], ["C", "2i", 0.4823, 0.7875, 0.0043], ["H", "2i", 0.0142, 0.455, 0.6423], ["H", "2i", 0.0136, 0.596, 0.8926], ["H", "2i", 0.0244, 0.3449, 0.8251], ["H", "2i", 0.1059, 0.8105, 0.0311], ["H", "2i", 0.1254, 0.0212, 0.2989], ["H", "2i", 0.1624, 0.0551, 0.5685], ["H", "2i", 0.2104, 0.9387, 0.0669], ["H", "2i", 0.2706, 0.5829, 0.4799], ["H", "2i", 0.384, 0.154, 0.1226], ["H", "2i", 0.3954, 0.5231, 0.8097], ["H", "2i", 0.445, 0.2753, 0.5834], ["H", "2i", 0.4524, 0.1663, 0.7664], ["H", "2i", 0.4767, 0.3141, 0.3313], ["O", "2i", 0.3481, 0.3173, 0.9654], ["O", "2i", 0.4813, 0.8768, 0.9102], ["N", "2i", 0.0907, 0.2066, 0.1955], ["N", "2i", 0.488, 0.9394, 0.5391]]}}, "values": {"formation_energy_eV_per_atom": -0.129, "energy_above_hull_meV_per_atom": 207, "cohesive_energy_eV_per_atom": 5.08, "band_gap_eV": 2.54, "gap_is_direct": false, "least_direct_gap_eV": 2.55, "density_g_per_cm3": 1.36, "volume_Å3_per_atom": 9.52, "magnetic_order": "none", "covalent_groups_of_non_metals_per_formula_unit": {"C12H10N4": 1, "C8H8O2": 2}, "dimensions_of_bonding": 0, "is_polar": false, "nearest_neighbours_Å": {"H–O": 1.03, "C–H": 1.08, "C–O": 1.22, "C–N": 1.29, "C–C": 1.38}, "neighbours": {"C1, C2 and C9": "1 H at 1.08 to 1.10 Å, 1 N at 1.29 to 1.34 Å and 1 C at 1.39 to 1.45 Å (N–C–C 121 to 123°)", "C3, C4, C8, C10, C11, C12 and C13": "1 H at 1.08 to 1.09 Å and 2 C at 1.38 to 1.40 Å (C–C–C 119 to 121°)", "C5 and C7": "3 C at 1.39 to 1.50 Å", "C6": "2 H at 1.09 and 1.10 Å (106° apart) and 2 C at 1.50 and 1.51 Å (C–C–C 114°)", "C14": "2 O at 1.22 and 1.32 Å (123° apart) and 1 C at 1.51 Å", "H1, H2, H3, H4, H5, H6, H7, H8, H10, H11, H12 and H13": "1 C at 1.08 to 1.10 Å", "H9": "1 O at 1.03 Å, facing 1 N at 1.62 Å (O–H···N 176°)", "O1": "1 C at 1.22 Å", "O2": "1 H at 1.03 Å and 1 C at 1.32 Å", "N1": "2 C at 1.33 and 1.34 Å (118° apart)", "N2": "1 C at 1.29 Å and 1 N at 1.38 Å (C–N–N 112°)"}, "lowest_mixture_of_other_formulas": [{"formula": "NH3·H2O", "space_group": "Pbca", "share_of_atoms": 0.452, "formation_energy_eV_per_atom": -0.675}, {"formula": "C", "share_of_atoms": 0.427}, {"formula": "CH4", "space_group": "I-43m", "share_of_atoms": 0.121, "formation_energy_eV_per_atom": -0.258, "structure_is_from": "the Materials Project"}], "energy_above_that_mixture_meV_per_atom": 207}, "measured": ["Measured at 98 K: a = 5.511 Å, b = 9.536 Å, c = 12.434 Å, α = 80.30°, β = 88.45° and γ = 76.46° (Arman et al., Acta Crystallographica E, 2010; COD 2227541). The relaxed volume is 5.8% smaller. In the measured cell, the relaxed fractional coordinates put every atom but H within 0.10 Å of its measured place, and every H within 0.25 Å. A measured place of H is often rough, above all where it was found with X-rays, which hardly see H and put it too near the atom that it is bonded to."], "notes_on_the_results": {"notes": ["DFT reaches this structure both by itself and after a learned potential has taken the relaxation's first steps. No distortion of lower symmetry was looked for, except any that an order of spins or orbitals brings, so the crystal may be unstable against one.", "Its volume ends 6% smaller than in the measured structure from which it began. The calculation leaves out thermal and zero-point expansion.", "The strongest bonds, judged by their lengths, form separate C₁₂H₁₀N₄ and C₈H₈O₂ groups, and the shortest contact between those is H–N at 1.62 Å. Between atoms other than H it is O–N at 2.65 Å.", "No moments survive from a start with parallel spins.", "The band gap is indirect, from the zone-boundary point k = (0.5, 0, 0) to the zone-boundary point k = (0.5, 0, −0.5). At their nearest, the two edges' k-points lie 0.26 Å⁻¹ apart. The least direct gap lies at the zone-boundary point k = (0.5, 0, −0.5). Here k is in the reciprocal axes of the conventional cell."]}, "run_times": {"relaxation_and_ground_state": ["The learned potential PET-MAD, first guess at the structure, which DFT may not use (62 atoms): 43 s on 4 vCPUs (AMD EPYC).", "r²SCAN+rVV10 single point, 2 runs (62 atoms, 16 k-points, spin-polarised): 11 to 14 s each on 16 vCPUs (AMD EPYC).", "r²SCAN+rVV10 relaxation, 4 runs (62 atoms): from 11 s (20 k-points, 2 steps) to 32 s (16 k-points, 14 steps) on 16 vCPUs (AMD EPYC), summing to 94 s.", "r²SCAN+rVV10 single point with band energies, 2 runs (62 atoms, 20 k-points): 13 s (bands at 23 k-points) and 18 s (bands at 53 k-points) on 16 vCPUs (AMD EPYC).", "Together these used 43 vCPU-minutes."]}}